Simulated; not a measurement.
{"formula": "Cs2Pu2HfSe6", "space_group": "C2/m", "property": "effective masses", "method": {"name": "r²SCAN+rVV10 without spin–orbit coupling or phonons, as the bare bands' conductivity masses, averaged over each edge's carriers at 300 K", "program": "The DFT code and BoltzTraP2 26.3.1", "known_error": "We have no test on magnets or on bands as narrow as its electrons', whose masses depend strongly on the functional, and whose real carriers often hop as small polarons."}, "notes": ["A carrier's mass is the harmonic mean over directions.", "The distance to the next band is the least at one k-point, among the states within 0.1 eV of the edge.", "A density-of-states mass is that of one band with both spins which would hold as many carriers.", "The moments are held in their order, which a real crystal may have lost at 300 K. Another order, even of nearly the same energy, can halve or double a heavy mass.", "Values are capped at 50 mₑ. A heavier mass is only rough, and the interpolation's noise can make it far too light.", "In reality an actinide's 5f bands are much changed by spin–orbit coupling and by correlation, which are left out, so the figures for any edge that is made of them are only a rough guide.", "Coordinates of k are in the reciprocal axes of the conventional cell.", "The remaining notes are on the crystal's structure and ground state.", "A partly filled 5f shell has several states in r²SCAN, and a calculation can end in one that is up to 0.1 eV per atom above the lowest, with another gap and another ranking of the magnetic orders.", "r²SCAN puts the filled 5f levels of plutonium too high and the empty ones too low, so the real gap may be much wider than r²SCAN's.", "r²SCAN+rVV10 can choose the wrong magnetic order, or give one to a crystal that really has none."], "caution": "Some of these results are doubtful; see the notes after them.", "values": {"electron_mass_mₑ": 12, "electron_masses_by_direction_mₑ": {"along b": 5.8, "along a": 13, "normal to the ab plane": "over 50"}, "electron_density_of_states_mass_mₑ": 6.5, "effective_density_of_conduction_states_at_300_K_per_cm3": 4.2e+20, "conduction_bottom_at": "zone-boundary point k = (0, 1, 0)", "distance_to_the_next_conduction_band_of_its_spin_eV": 0.01, "distance_to_the_conduction_bottom_of_the_other_spin_eV": 0.6, "hole_mass_mₑ": 0.68, "hole_masses_by_direction_mₑ": {"along a": 0.3, "along b": 0.99, "normal to the ab plane": 41}, "hole_density_of_states_mass_mₑ": 0.89, "effective_density_of_valence_states_at_300_K_per_cm3": 2.1e+19, "valence_top_at": "Γ", "distance_to_the_next_valence_band_of_its_spin_eV": 0.14, "distance_to_the_valence_top_of_the_other_spin_eV": 1.26}, "structure": {"cell": {"a": 7.23, "b": 12.313, "c": 8.783, "beta": 106.5}, "sites": [["Cs", "4g", 0, 0.172, 0], ["Pu", "4h", 0, 0.333, 0.5], ["Hf", "2c", 0, 0, 0.5], ["Se", "4i", 0.2458, 0, 0.3189], ["Se", "8j", 0.2198, 0.1544, 0.6832]], "relaxed_in": "r²SCAN+rVV10", "starting_structure": "a calculated one from the Alexandria database"}, "ground_state": {"method": "r²SCAN+rVV10", "program": "dft", "energy_above_hull_meV_per_atom": 10, "magnetic_order": "ferromagnetic", "kind_of_order_is_decided_in_this_method": false}, "notes_on_the_results": {"notes": ["Electrons, whose edge lies at the zone-boundary point k = (0, 1, 0): 5.76 mₑ along b, 12.9 along a and 150 normal to the ab plane, with a harmonic mean of 11.6. Their density-of-states mass, that of one band with both spins which would hold as many carriers as all their valleys do, is 6.51 mₑ. At the edge's own wavevector, the next band of its spin lies 0.19 eV higher. Among the states within 0.1 eV of the edge, that vertical distance falls to about 0.01 eV. The other spin's edge lies about 0.60 eV higher.", "The gap of these bands, 0.56 eV, is well under HSE06's, 1.60, so a light band's mass is probably too light.", "The remaining notes are on the crystal's structure and ground state.", "The ground state's moments on plutonium are the spins alone, without the orbital moments that spin–orbit coupling brings. The real moments on plutonium, and their order, may be quite different, or they may vanish.", "The magnetic order is undecided, since the lowest states are too close to rank with confidence.", "The gap depends on the order: in r²SCAN+rVV10 and on the same k-points, another state, with opposed spins and no net moment, has a gap that is 0.33 eV wider."]}, "run_times": {"this_property": ["r²SCAN+rVV10 single point with band energies, 5 runs (11 atoms, 144 k-points, spin-polarised): from 2.1 min (bands at 55 k-points) to 3.2 min (bands at 291 k-points) on 16 vCPUs (Intel Xeon), summing to 14 min.", "BoltzTraP2, band interpolation and Boltzmann transport (11 atoms, 10 bands, 576 irreducible k-points): 8 s on 4 vCPUs (Intel Xeon).", "Together these used 3.6 vCPU-hours."]}}